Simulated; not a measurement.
{"formula": "LaMg3Ga2", "space_group": "Immm", "property": "optical response and colour of a metal", "method": {"name": "r²SCAN", "program": "dft", "known_error": "In our tests on 21 metals, its reflectance near 633 nm missed the measured one by 4 percentage points in the median, but by 19 to 28 in copper, TiN and AuAl₂, and in an earlier test by 38 in VN."}, "notes": ["The spectrum is that of independent particles, without local fields or spin–orbit coupling. The free electrons' damping isn't calculated, but taken as 0.1 eV. The transitions between bands are smeared by 0.1 eV, and their lifetimes, which would smooth peaks and dips, are left out.", "A reflectance is a flat surface's at normal incidence, and the colour is that of its mirror reflection in daylight. They and ε are means over polarisations. The film is free-standing and has that mean ε, and the sunlight is AM1.5G. The sphere is far smaller than the wavelength, and a value for a range is a mean over photon energy.", "r²SCAN misplaces the f levels of La, so the transitions from or to them are unreliable.", "The lowest plasmon is taken as the first energy at which ε₁ rises through zero with an ε₂ under 2, or under 5 if that zero is sharp. The strongest peak of energy loss can lie far higher. Over 8 eV ε₁ often grazes zero, so the plasmon can be many eV wide, and another zero could have counted. Its energy hasn't been tested against measurement."], "values": {"unscreened_plasma_energy_of_free_electrons_eV": 2.27, "least_unscreened_plasma_energy_over_polarisations_eV": 2.15, "polarisation_of_plasmon_and_onset": "along b", "lowest_plasmon_eV": 12.22, "interband_onset_eV": null, "reflectance_percent": {"450 nm": 63, "550 nm": 63, "633 nm": 60, "650 nm": 59}, "permittivity_at_633_nm": {"ε1": 0.73, "ε2": 30}, "interband_ε2": {"0.5 eV": 42, "0.75 eV": 35, "1 eV": 35, "1.25 eV": 37, "1.5 eV": 37, "2 eV": 31, "3 eV": 13, "5 eV": 4.9}, "colour_CIELAB": {"L*": 83, "a*": -2, "b*": 0, "C*": 2}, "sunlight_absorbed_by_an_opaque_piece_percent": 39, "daylight_through_a_10_nm_film_percent": 15, "width_of_hyperbolic_range_eV": 0.0, "absorption_of_a_small_sphere_in_water_um2_per_um3": {"400 to 700 nm": 13, "700 to 1350 nm": 3.5}, "mean_interband_ε2_from_800_to_2500_nm": 37}, "structure": {"cell": {"a": 4.554, "b": 8.458, "c": 14.466}, "sites": [["La", "4i", 0, 0, 0.1337], ["Mg", "4g", 0, 0.332, 0], ["Mg", "8l", 0, 0.1885, 0.3382], ["Ga", "4h", 0, 0.3523, 0.5], ["Ga", "4j", 0.5, 0, 0.3045]], "relaxed_in": "r²SCAN", "starting_structure": "a calculated one from the Alexandria database"}, "ground_state": {"method": "r²SCAN", "program": "dft", "energy_above_hull_meV_per_atom": 72, "magnetic_order": "none"}, "notes_on_the_results": {"notes": ["The free electrons' plasma energy is 2.27 eV (2.1 along a, 2.4 along b and 2.2 along c). The plasmon is given for light polarised along b, where the crystal conducts best. That polarisation's ε₁ first rises through zero at 0.26 eV, but with an ε₂ of 89 that is too damped to count as a plasmon. The lowest zero that is sharp, or has little loss, is the plasmon at 12.22 eV.", "For light polarised along b, the ε₂ of the transitions between bands is already over 1 at 0.3 eV, the lowest energy that is looked at, so no onset is given. A clear window, in which it stays under 1 just above the plasmon, is looked for only where the plasmon lies under 5 eV.", "At 633 nm, by axis, ε is 3.1 + 32i along a, 0.47 + 31i along b and −1.3 + 26i along c.", "The absorption of a small sphere of it in water has no strong, clear peak between 0.5 and 5 eV, but rises to 107 μm² per μm³ by 5 eV. The sphere's plasmon needs ε₁ near −3.5 and a small ε₂.", "From 1.67 eV to 2.02 eV, ε₁ is negative for one polarisation and positive for another. But to count as hyperbolic it has to be larger in size than ε₂ in both, and no such range is 0.05 eV wide. Within that stretch it comes nearest at 1.73 eV, where ε is 2.4 + 33i along a, −2.3 + 33i along b and 0.19 + 32i along c.", "The remaining notes are on the crystal's structure and ground state.", "Another structure of this formula, one from Alexandria in space group C2/m, lies 47 meV per atom below the crystal."]}, "run_times": {"this_property": ["r²SCAN single point with independent-particle optics (12 atoms, 225 k-points, 170 bands, k·p interpolation between the k-points): 3.6 min on 4 vCPUs (Intel Xeon)."]}}